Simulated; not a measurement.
{"formula": "Sr2IrPd3Ge4", "space_group": "P-4m2", "property": "optical response and colour of a metal", "method": {"name": "r²SCAN", "program": "dft", "known_error": "In our tests on 21 metals, its reflectance near 633 nm missed the measured one by 4 percentage points in the median, but by 19 to 28 in copper, TiN and AuAl₂, and in an earlier test by 38 in VN."}, "notes": ["The spectrum is that of independent particles, without local fields or spin–orbit coupling. The free electrons' damping isn't calculated, but taken as 0.1 eV. The transitions between bands are smeared by 0.1 eV, and their lifetimes, which would smooth peaks and dips, are left out.", "A reflectance is a flat surface's at normal incidence, and the colour is that of its mirror reflection in daylight. They and ε are means over polarisations. The film is free-standing and has that mean ε, and the sunlight is AM1.5G. The sphere is far smaller than the wavelength, and a value for a range is a mean over photon energy.", "The lowest plasmon is taken as the first energy at which ε₁ rises through zero with an ε₂ under 2, or under 5 if that zero is sharp. The strongest peak of energy loss can lie far higher. Over 8 eV ε₁ often grazes zero, so the plasmon can be many eV wide, and another zero could have counted. Its energy hasn't been tested against measurement."], "structure": {"cell": {"a": 4.287, "c": 10.577}, "sites": [["Sr", "2g", 0, 0.5, 0.2532], ["Ir", "1a", 0, 0, 0], ["Pd", "1b", 0.5, 0.5, 0], ["Pd", "2g", 0, 0.5, 0.6318], ["Ge", "1c", 0.5, 0.5, 0.5], ["Ge", "1d", 0, 0, 0.5], ["Ge", "2g", 0, 0.5, 0.8759]], "relaxed_in": "r²SCAN", "starting_structure": "a calculated one from the Alexandria database"}, "values": {"unscreened_plasma_energy_of_free_electrons_eV": 4.58, "least_unscreened_plasma_energy_over_polarisations_eV": 2.3, "polarisation_of_plasmon_and_onset": "across c", "lowest_plasmon_eV": 13.3, "interband_onset_eV": null, "reflectance_percent": {"450 nm": 49, "550 nm": 61, "633 nm": 65, "650 nm": 65}, "permittivity_at_633_nm": {"ε1": -9.5, "ε2": 14}, "interband_ε2": {"0.5 eV": 39, "0.75 eV": 43, "1 eV": 39, "1.25 eV": 31, "1.5 eV": 19, "2 eV": 13, "3 eV": 5.3, "5 eV": 6.5}, "plasmonic_quality_−ε1/ε2_at_633_nm": 0.67, "colour_CIELAB": {"L*": 82, "a*": 1, "b*": 12, "C*": 12}, "sunlight_absorbed_by_an_opaque_piece_percent": 36, "daylight_through_a_10_nm_film_percent": 38, "width_of_hyperbolic_range_eV": 0.0, "absorption_of_a_small_sphere_in_water_um2_per_um3": {"400 to 700 nm": 31, "700 to 1350 nm": 4.8}, "mean_interband_ε2_from_800_to_2500_nm": 35}, "ground_state": {"method": "r²SCAN", "program": "dft", "energy_above_hull_meV_per_atom": 35, "magnetic_order": "none"}, "notes_on_the_results": {"notes": ["The free electrons' plasma energy is 4.58 eV (5.4 across c and 2.3 along c). The plasmon is given for light polarised across c, where the crystal conducts best. That polarisation's ε₁ first rises through zero at 3.48 eV, but with an ε₂ of 5.1 that is too damped to count as a plasmon. The lowest zero that is sharp, or has little loss, is the plasmon at 13.30 eV.", "Up to 8 eV, the mean ε₂ of the transitions between bands has a local peak of 7.1 at 5.4 eV. For light polarised across c, the ε₂ of the transitions between bands is already over 1 at 0.3 eV, the lowest energy that is looked at, so no onset is given. A clear window, in which it stays under 1 just above the plasmon, is looked for only where the plasmon lies under 5 eV.", "Between 0.5 and 5 eV, a small sphere of it in water absorbs with its most prominent peak at 2.96 eV, where its cross-section for each volume is 50 μm² per μm³ and ε is −2.7 + 5.7i for the polarisation that absorbs most. The sphere's plasmon needs ε₁ near −3.5 and a small ε₂.", "From 5.83 eV to 7.53 eV, ε₁ is negative for one polarisation and positive for another, and that is the widest of several such stretches. But to count as hyperbolic it has to be larger in size than ε₂ in both, and no such range is 0.05 eV wide. Within that stretch it comes nearest at 6.56 eV, where ε is 0.81 + 5.1i across c and −1.5 + 5.3i along c."]}, "run_times": {"this_property": ["r²SCAN single point with independent-particle optics (10 atoms, 294 k-points, 147-point k-mesh for the optics, 164 bands, k·p interpolation between the k-points): 2.3 min on 4 vCPUs (Intel Xeon)."]}}